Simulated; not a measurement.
{"formula": "K2NaTlF6", "space_group": "Fm-3m", "property": "Seebeck coefficient against doping and temperature", "of": {"carriers": "electrons"}, "method": {"name": "Boltzmann equation at a constant relaxation time, on HSE06's bands with spin–orbit coupling, as our own script fitted them to its levels and r²SCAN's", "program": "The DFT code and BoltzTraP2 26.3.1", "known_error": "In our only tests with gaps over 1 eV in r²SCAN, on three oxides and TiCoSb, whose gaps reach 2.2 eV, it fell short of all 14 measured coefficients, typically by a third."}, "notes": ["BoltzTraP2 interpolated the bands from 45 k-points that symmetry leaves distinct, and misses further points near the edges by about 2 meV.", "Each mass is that of one parabolic band with as many electrons and the same conductivity or Seebeck coefficient.", "While one sign of carrier conducts, the coefficient depends on how the relaxation time changes with energy, and not on its length. The second set of values has scattering in proportion to the density of states, which in doped crystals missed measurements by more, nearly always falling short, and sometimes had the wrong sign.", "The highest power factor is sought among the dopings of 10¹⁷ to 10²¹ per cm³ that give the coefficient the carriers' own sign, and leave the Fermi level within 0.5 eV of the gap.", "Doping only moves the Fermi level in the static crystal's bands, which is crude at 10²¹ per cm³. Phonon drag and polarons are left out, and whether the crystal can be so doped or so heated isn't calculated.", "The remaining notes are on the crystal's structure and ground state.", "A real form can lie above another if it is made at high pressure or temperature. DFT can also misrank two forms, as r²SCAN puts rutile above anatase, and hcp Co above bcc.", "The gap of a halide in r²SCAN is typically 25 to 35% too narrow, by our tests."], "values": {"net_doping_per_cm3": [1e+18, 1e+19, 1e+20, 1e+21], "seebeck_coefficient_microvolt_per_K": {"300 K": [-451, -257, -95, -23], "600 K": [-542, -345, -162, -45], "900 K": [-596, -398, -208, -65]}, "seebeck_coefficient_with_scattering_by_density_of_states_microvolt_per_K": {"300 K": [-400, -210, -63, -5], "600 K": [-490, -294, -117, -10], "900 K": [-540, -343, -156, -18]}, "conductivity_over_relaxation_time_1e18_per_ohm_m_s": {"300 K": [0.038, 0.38, 3.6, 27], "600 K": [0.036, 0.36, 3.5, 27], "900 K": [0.034, 0.34, 3.3, 26]}, "fermi_level_above_the_conduction_band_bottom_eV": {"300 K": [-0.07, 0.0, 0.1, 0.43], "600 K": [-0.2, -0.07, 0.08, 0.42], "900 K": [-0.35, -0.17, 0.04, 0.41]}, "conductivity_mass_in_electron_masses": {"300 K": [0.74, 0.74, 0.78, 1.0], "600 K": [0.78, 0.78, 0.81, 1.1], "900 K": [0.83, 0.83, 0.85, 1.1]}, "seebeck_mass_in_electron_masses": {"300 K": [0.72, 0.72, 0.73, 0.75], "600 K": [0.73, 0.73, 0.73, 0.75], "900 K": [0.74, 0.74, 0.74, 0.74]}, "highest_power_factor_over_relaxation_time_1e10_W_per_m_K2_s": {"300 K": 3.4, "600 K": 9.3, "900 K": 16}, "doping_at_that_power_factor_per_cm3": {"300 K": 5e+19, "600 K": 1e+20, "900 K": 2e+20}, "seebeck_coefficient_at_that_power_factor_microvolt_per_K": {"300 K": -136, "600 K": -141, "900 K": -144}, "gap_of_these_bands_eV": 5.68}, "structure": {"cell": {"a": 8.694}, "sites": [["K", "8c", 0.25, 0.25, 0.25], ["Na", "4a", 0, 0, 0], ["Tl", "4b", 0.5, 0.5, 0.5], ["F", "24e", 0.2525, 0, 0]], "relaxed_in": "r²SCAN", "starting_structure": "a calculated one from the Materials Project"}, "ground_state": {"method": "r²SCAN", "program": "dft", "energy_above_hull_meV_per_atom": 21, "magnetic_order": "none"}, "notes_on_the_results": {"notes": ["The bands are r²SCAN's, corrected by a fit to HSE06's own levels at 45 k-points. Near the edges the fit misses a point that is left out of it by about 1 meV, on average.", "The bands have a gap of 5.68 eV, against a gap of 4.40 eV in r²SCAN with spin–orbit coupling.", "Within 0.3 eV of their bottom, the conduction bands have minima at Γ (one valley).", "The remaining notes are on the crystal's structure and ground state.", "Another structure of this formula, one from Alexandria in space group P2_1/c, lies 21 meV per atom below the crystal."]}, "run_times": {"this_property": ["r²SCAN+SOC single point with band energies, 3 runs (10 atoms, 4×4×4 k-mesh): from 8 s (bands at 2 k-points) to 16 s (bands at 16 k-points) on 4 vCPUs (AMD EPYC), summing to 36 s.", "r²SCAN+SOC single point with band energies (10 atoms, 4×4×4 k-mesh, bands at 55 k-points): 13 s on 16 vCPUs (AMD EPYC).", "Gaussian-process model of a hybrid's correction to the bands, 3 runs: 1 to 2 s each on 4 vCPUs (Intel Xeon), summing to 4 s.", "HSE06+SOC single point with band energies, 2 runs (10 atoms, 3×3×3 k-mesh, light settings): 38 s (bands at 16 k-points) and 65 s (bands at 25 k-points) on 16 vCPUs (AMD EPYC).", "BoltzTraP2, band interpolation and Boltzmann transport (10 atoms, 12 bands, 45 irreducible k-points): 6 s on 4 vCPUs (Intel Xeon).", "BoltzTraP2, band interpolation and search for valleys (10 atoms, 12 bands, 45 irreducible k-points): 4 s on 4 vCPUs (AMD EPYC).", "Together these used 34 vCPU-minutes."]}}